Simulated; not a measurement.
{"formula": "Rh6ZnAs4", "space_group": "P-6m2", "property": "electric field gradients and quadrupole couplings", "method": {"name": "r²SCAN", "program": "dft", "known_error": "In our tests on 74 crystals, 83 quadrupole couplings of various elements lay typically 10% from the measured ones, and within 25% four times in five, though small ones can be far off."}, "notes": ["The gradients are for atoms at rest. Vzz is the tensor's principal value of largest size. A coupling is the size of eQVzz/h, for the isotope's tabulated quadrupole moment Q (Stone, IAEA, INDC(NDS)-0833, 2021). A site's number counts its element's sites in the structure's order."], "caution": "Some of these results are doubtful; see the notes after them.", "values": {"sites": {"Rh1": {"Vzz_1e21_V_per_m2": 1.36, "asymmetry": 0.52}, "Rh2": {"Vzz_1e21_V_per_m2": 4.06, "asymmetry": 0.49}, "Zn": {"Vzz_1e21_V_per_m2": 0.98, "asymmetry": 0.0, "isotope": "67Zn", "quadrupole_coupling_size_MHz": 2.89, "highest_NQR_line_MHz": 0.867}, "As1": {"Vzz_1e21_V_per_m2": 1.67, "asymmetry": 0.0, "Vzz_axis": "along c", "isotope": "75As", "quadrupole_coupling_size_MHz": 12.5, "highest_NQR_line_MHz": 6.26}, "As2": {"Vzz_1e21_V_per_m2": -10.5, "asymmetry": 0.73, "Vzz_axis": "at right angles to c", "isotope": "75As", "quadrupole_coupling_size_MHz": 79.0, "highest_NQR_line_MHz": 42.9}}}, "structure": {"cell": {"a": 7.394, "c": 3.484}, "sites": [["Rh", "3j", 0.5327, 0.4673, 0], ["Rh", "3k", 0.1817, 0.8183, 0.5], ["Zn", "1a", 0, 0, 0], ["As", "1c", "1/3", "2/3", 0], ["As", "3k", 0.8112, 0.1888, 0.5]], "relaxed_in": "r²SCAN", "starting_structure": "a calculated one from the Alexandria database"}, "ground_state": {"method": "r²SCAN", "program": "dft", "energy_above_hull_meV_per_atom": 76, "magnetic_order": "none"}, "notes_on_the_results": {"notes": ["By Löwdin's projections, As1's p orbital along the axis of Vzz holds 1.13 electrons, and the two across it 1.17 each on average; As2's p orbital along the axis of Vzz holds 1.21 electrons, and the two across it 1.14 each on average. These counts move charge from anions to cations, so they compare only between sites with like neighbours, and to about 0.03 electron. In our tests an imbalance of under 0.2 electron followed the gradient poorly.", "At Rh1, Rh2 and Zn, a coarser mesh of k-points may change the gradient by up to a quarter, or by 0.04 × 10²¹ V/m² where it is small."]}, "run_times": {"this_property": ["r²SCAN single point with electric field gradients (11 atoms, 1,458 k-points): 17 s on 16 vCPUs (AMD EPYC).", "r²SCAN single point with electric field gradients (11 atoms, 686 k-points): 30 s on 4 vCPUs (AMD EPYC).", "r²SCAN single point (11 atoms, 686 k-points): 41 s on 4 vCPUs (AMD EPYC).", "Together these used 9.3 vCPU-minutes."]}}